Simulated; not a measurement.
{"formula": "ErFe2B2", "space_group": "I4/mmm", "property": "plasma frequency and Fermi velocity", "method": {"name": "r²SCAN", "program": "Our DFT code and BoltzTraP2 26.3.1", "known_error": "In our tests on 28 metals, its plasma frequencies missed the measured ones by 13% in the median and were mostly too high, most of all in the magnets Fe and FeSn, at 1.7 and 2.6 times the measured."}, "notes": ["BoltzTraP2 interpolated the bands from 338 irreducible k-points. The sums over the Fermi surface are at 300 K, without spin–orbit coupling. The plasma frequency is Drude's, unscreened. All electrons are taken to have one mean free path λ, which isn't calculated. Correlations that make electrons heavier are left out.", "These are the figures of the magnetic order that is given, and can change much with that order.", "The remaining notes are on the crystal's structure and ground state.", "Er is calculated as trivalent, with its 4f electrons held in the core, so their moment and levels are left out. Its PAW file is pslibrary's, regenerated with an added f projector that was set by agreement with VASP.", "r²SCAN puts the magnetic metals Cr, Fe and Co too low in energy beside many of their compounds, so one that has been made can seem unstable, most of all where that element is among its competing phases.", "r²SCAN can give a metal moments that are too large, or that the real one lacks, and can choose the wrong order."], "structure": {"cell": {"a": 3.46, "c": 9.474}, "sites": [["Er", "2a", 0, 0, 0], ["Fe", "4d", 0, 0.5, 0.25], ["B", "4e", 0, 0, 0.386]], "relaxed_in": "r²SCAN", "starting_structure": "a measured one from the Crystallography Open Database"}, "values": {"plasma_frequency_eV": 4.25, "rms_fermi_velocity_1e5_m_per_s": 5.19, "resistivity_times_mean_free_path_1e-16_ohm_m2": 15.3, "lowest_plasma_frequency_eV": 3.86, "highest_plasma_frequency_eV": 4.94, "resistivity_times_mean_free_path_along_best_axis_1e-16_ohm_m2": 13.1, "resistivity_times_mean_free_path_along_worst_axis_1e-16_ohm_m2": 16.7, "spin_polarisation_of_current_percent": 62}, "ground_state": {"method": "r²SCAN", "program": "our DFT code", "energy_above_hull_meV_per_atom": 46, "magnetic_order_without_4f_moments": "ferromagnetic"}, "notes_on_the_results": {"notes": ["The plasma frequency is 3.86 eV in the ab plane and 4.94 along c, with a root mean square of 4.25.", "The resistivity times λ is 16.7 × 10⁻¹⁶ Ω m² in the ab plane and 13.1 along c, with a harmonic mean of 15.3.", "The mean plasma frequency is 3.82 eV for the majority spin and 1.86 eV for the minority spin, which add in squares. In these sums the two spins have 0.19 and 0.10 states per eV and atom, with root-mean-square velocities of 5.80 and 3.83 × 10⁵ m/s. With one relaxation time, the current's spin polarisation is 62%, in favour of the majority spin."]}, "run_times": {"this_property": ["Our DFT code, r²SCAN single point with band energies (5 atoms, 1,568 k-points, bands at 153 k-points, spin-polarised): 26 s on 4 vCPUs (AMD EPYC).", "Our DFT code, r²SCAN single point with band energies, 2 runs (5 atoms, 1,568 k-points, spin-polarised): 9 s (bands at 320 k-points) and 11 s (bands at 338 k-points) on 16 vCPUs (AMD EPYC).", "BoltzTraP2, band interpolation and Boltzmann transport, 2 runs (5 atoms, 10 bands): 15 s (153 irreducible k-points) and 18 s (338 irreducible k-points) on 4 vCPUs (AMD EPYC).", "Together these used 9.3 vCPU-minutes."]}}